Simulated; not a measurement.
{"formula": "LiPtF6", "space_group": "R-3", "property": "magnetocrystalline anisotropy and orbital moments", "method": {"name": "r²SCAN with spin–orbit coupling, by second variation with a local stand-in for r²SCAN's exchange–correlation kernel in the spins' response", "program": "dft", "known_error": "On 20 ferromagnetic metals in our tests, given their measured structures and orders, it had the measured easy direction for 15 and the anisotropy constant within a factor of two for 10, but another order can reverse its sign."}, "notes": ["These values belong to the calculated collinear order, which may well not be the real one, and another order would have others.", "The finest k-mesh has 3,456 points, with 64 empty bands and a smearing of 0.1 eV.", "The remaining notes are on the crystal's structure and ground state.", "The ground state's two gaps alone don't show whether spin–orbit coupling has inverted the bands.", "Without a U, r²SCAN can turn an insulating oxide or halide with moments into a metal.", "The magnetic orders were compared without spin–orbit coupling, which is strong on Pt, and can change which is lowest.", "r²SCAN can give a metal moments that are too large, or that the real one lacks, and can choose the wrong order."], "caution": "The crystal's structure or ground state is in some doubt; see the notes after the results.", "structure": {"cell": {"a": 4.962, "c": 13.533}, "sites": [["Li", "3a", 0, 0, 0], ["Pt", "3b", 0, 0, 0.5], ["F", "18f", 0.0128, 0.3665, 0.2483]], "relaxed_in": "r²SCAN", "starting_structure": "a calculated one from the Materials Project"}, "values": {"anisotropy_constant_MJ_per_m3": null}, "ground_state": {"method": "r²SCAN", "program": "dft", "energy_above_hull_meV_per_atom": 0, "magnetic_order": "ferromagnetic"}, "notes_on_the_results": {"notes": ["None of the figures below is given as a value, since it is an oxide or a halide that comes out as a metal, which is often false and then spoils the anisotropy.", "Spin–orbit coupling is added to the collinear state by second variation. In r²SCAN the spin moments within atomic spheres are Pt 0.37, F 0.08 μB. The net spin moment gives μ₀M = 0.12 T.", "The spins come out lying in the plane at right angles to c. Along c they cost 28.05 meV per magnetic atom more, so K = −46.71 MJ/m³, to within about 1.60 from the k-points and their smearing.", "Orbital moments within atomic spheres, in second variation, with the spins along c and then along a, and positive where parallel to the atom's spin: Pt −0.141 and 0.372; F −0.005 and 0.025 μB.", "The remaining notes are on the crystal's structure and ground state.", "The Pt ions lie on a symmetry axis and, by a rough count from the net moment, may have their d level partly filled. Uniform strains that split it led to no clearly lower state, but no run started from a Jahn–Teller distortion that alternates from ion to ion. So r²SCAN could have missed a gap that needs such a distortion, or an order of the orbitals or charges.", "Spin–orbit coupling takes the ground state's largest spin moment from 0.37 to 0.21 μB."]}, "run_times": {"this_property": ["r²SCAN single point with force-theorem magnetic anisotropy, 2 runs (8 atoms, 432 k-points, spin-polarised): 20 s and 43 s (3,456-point k-mesh for the non-self-consistent bands) on 16 vCPUs (AMD EPYC).", "pymatgen, Ewald sums of magnetic dipoles: 1 s on 4 vCPUs (AMD EPYC).", "Together these used 17 vCPU-minutes."]}}